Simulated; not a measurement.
{"formula": "K4ZnAs2", "space_group": "R-3m", "property": "point defect", "of": {"defect": "interstitial K"}, "method": {"name": "HSE06 supercell at one k-point, with the atoms held where r²SCAN+rVV10 left them after a search in PBEsol, and corrected for its size", "program": "VASP 6.6.1, with our DFT code for the band gap and the permittivities, and pydefect 0.10.1 for the correction"}, "notes": ["Charges from +1 to −1 were calculated, in a supercell of 56 atoms whose images lie 11.4 Å apart. There, at one mean-value k-point, away from Γ, VASP relaxed six defect structures with PBEsol, and then, with r²SCAN+rVV10, the best at each charge that the defect held. A relaxation stops, often at its first step in the second functional, once it is predicted to gain under 4 meV more in the first or 8 meV in the second, and that gain is counted. One that runs out of steps may have up to 50 meV left. The size correction (after Kumagai and Oba) uses a static permittivity of 6.4 to 10.3 by axis.", "Only its likeliest places were calculated, so a lower one may have been missed. Only the nearest neighbours are listed, so longer bonds may be left out.", "A shallow level's depth isn't the hybrid's own, since the model takes its mass and permittivity from the study in r²SCAN.", "The remaining notes are on the crystal's structure and ground state.", "The gap in r²SCAN+rVV10 is typically 20 to 30% too narrow, by our tests."], "caution": "Some of these results are doubtful; see the notes after them.", "values": {"host_band_gap_eV": 1.43, "stable_charges": [1, 0], "transition_levels": [{"charges": "+1/0", "above_valence_band_eV": 1.37, "below_conduction_band_eV": 0.06, "kind": "shallow donor"}]}, "structure": {"cell": {"a": 5.69, "c": 26.706}, "sites": [["K", "6c", 0, 0, 0.2085], ["K", "6c", 0, 0, 0.3829], ["Zn", "3a", 0, 0, 0], ["As", "6c", 0, 0, 0.0854]], "relaxed_in": "r²SCAN+rVV10", "starting_structure": "a measured one from the Crystallography Open Database"}, "ground_state": {"method": "r²SCAN+rVV10", "program": "our DFT code", "energy_above_hull_meV_per_atom": 0, "magnetic_order": "none"}, "notes_on_the_results": {"notes": ["VASP then ran HSE06 on two of the defect's structures and on the perfect cell, with the atoms held. Those are the states that were stable in r²SCAN or might become so, and the hybrid hasn't tested any other charge. The valence-band top is the perfect cell's highest level, moved by r²SCAN's step from its k-point to the true top, and the gap of 1.4 eV is HSE06's by our DFT code.", "As the Fermi level rises through the gap, the defect's charge goes from +1 to 0. (+1/0) is shallow: no deeper state of its electron was found, and a hydrogen-like model with a calculated band mass of 0.27 free-electron masses binds it by roughly 0.064 eV. No negative state was found to be stable in the gap.", "Counting from the valence-band top, the study from r²SCAN+rVV10's energies, in the same gap, has (+1/0) shallow, about 0.064 eV from the conduction-band bottom by a hydrogen-like model.", "At a charge of +1, it has 8 K at 3.64 Å and 6 As at 3.78 to 3.82 Å.", "In HSE06 some of the charge is in a band at a charge of 0, so that state is left out.", "These further numbers aren't settled. A state at a charge of 0 isn't counted, since some of the charge is in a band. If it is counted, then by HSE06's own states, at +1 and 0, (+1/0) lies 0.55 eV inside the conduction band. The energy of so spread an electron depends on the cell. At its one k-point, the perfect crystal's lowest empty level lies 0.82 eV above the conduction-band bottom, and the electron gains up to 0.07 eV by exchange with itself."], "on_the_method": {"known_error": "This sort of defect wasn't checked systematically, but donors' levels deeper than 0.1 eV were 0.3 eV from measured ones on average, and anion vacancies' 0.5 eV."}}, "run_times": {"this_property": ["Our DFT code, r²SCAN single point, 2 runs (7 atoms): 5 s (32 k-points) and 8 s (196 k-points) on 4 vCPUs (AMD EPYC).", "Our DFT code, r²SCAN single point with band energies, 3 runs (7 atoms, 32 k-points): from 6 s (bands at 12 k-points) to 10 s (bands at 47 k-points) on 4 vCPUs (AMD EPYC), summing to 23 s.", "Our DFT code, HSE06 single point (7 atoms, 64 k-points): 46 s on 16 vCPUs (AMD EPYC).", "Our DFT code, r²SCAN single point with band energies (7 atoms, 108 k-points, bands at 4 k-points): 6 s on 4 vCPUs (AMD EPYC).", "Our DFT code, r²SCAN DFPT Γ-point phonons, permittivity and Born charges with their ground state (7 atoms, 108 k-points, further k-points of its own for the field's response): 30 s on 16 vCPUs (AMD EPYC).", "pydefect, finite-size charge corrections, 7 runs: 2 s each on 4 vCPUs, summing to 14 s.", "Its runs, timed or not, include those on the perfect crystal, and the semilocal search for the defect's structures."]}}